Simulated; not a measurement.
{"formula": "YB4", "space_group": "P4/mbm", "property": "relaxed structure and ground state", "method": {"name": "B3LYP", "program": "dft", "in_general": "The crystal is relaxed with density functional theory in a plane-wave PAW code, using B3LYP, a hybrid functional that was fitted to molecules, with a fifth of exact exchange, with spin. DFT starts from a learned potential's guess (PET-MAD or PET-OMat) where that lies near the starting structure, and from the starting structure too where the guess goes far. A few collinear magnetic orders are tried wherever a moment survives, and the relaxation keeps the starting symmetry unless such an order lowers it. All this is at 0 K, for perfectly ordered crystals, without zero-point energy, spin–orbit coupling, a Hubbard U or long-range dispersion forces. Here r²SCAN relaxes each crystal first and searches its magnetic orders. B3LYP then relaxes it again on a coarser k-mesh, and its energy is corrected to the usual mesh by the change that r²SCAN shows between the two. In HSE06, where we tested it, that leaves an error of about 2 meV per atom in an insulator, and up to 20 in a metal. Where both functionals give a crystal no moments and a gap of over 0.15 eV, and r²SCAN shows that the coarser mesh displaces its structure, that is corrected in the same way."}, "notes": ["B3LYP began from r²SCAN's result, and ran on a coarser k-mesh. Its energy is corrected to the usual mesh by the change that r²SCAN shows between the two, which in a metal leaves it uncertain by 5 to 20 meV per atom."], "structure": {"cell": {"a": 7.112, "c": 4.038}, "sites": [["Y", "4g", 0.179, 0.679, 0], ["B", "4e", 0, 0, 0.204], ["B", "4h", 0.4129, 0.9129, 0.5], ["B", "8j", 0.0383, 0.1751, 0.5]], "relaxed_in": "B3LYP", "starting_structure": "a calculated one from the Materials Project", "before_relaxation": {"space_group": "P4/mbm", "cell": {"a": 7.104, "c": 4.019}, "sites": [["Y", "4g", 0.1823, 0.6823, 0], ["B", "4e", 0, 0, 0.203], ["B", "4h", 0.4128, 0.9128, 0.5], ["B", "8j", 0.0383, 0.1758, 0.5]]}}, "values": {"volume_Å3_per_atom": 10.21, "density_g_per_cm3": 4.3, "formation_energy_eV_per_atom": -0.625, "band_gap_eV": 0.0, "magnetic_order": "none"}, "notes_on_the_results": {"notes": ["Relaxed YB₄: space group P4/mbm, 20 atoms in the primitive cell, 10.21 Å³ per atom, 4.30 g/cm³", "Neighbours: Y has 18 B at 2.74 to 3.10 Å and 5 Y (1 at 3.60 and 4 at 3.70 Å). B1 has 5 B (1 at 1.65 and 4 at 1.75 Å) and 4 Y at 2.74 Å. B2 has 3 B (2 at 1.73 and 1 at 1.75 Å) and 6 Y (4 at 2.84 and 2 at 3.10 Å). B3 has 5 B (1 at 1.73, 2 at 1.75 and 2 at 1.80 Å) and 4 Y (2 at 2.75 and 2 at 2.85 Å).", "Formation energy: −0.625 eV per atom, from hcp Y (space group P6_3/mmc, antiferromagnetic in the lowest state that our search found in B3LYP, unlike the real metal) and α-rhombohedral B (space group R-3m).", "Magnetism: no moments.", "r²SCAN had relaxed the crystal to 10.13 Å³ per atom.", "Band gap (B3LYP): none, so it is a metal."]}, "run_times": {"this_calculation": ["r²SCAN single point, 5 runs (20 atoms): from 5 s (54 k-points) to 17 s (160 k-points, light settings) on 4 vCPUs, summing to 52 s.", "r²SCAN single point (20 atoms, 432 k-points): 7 s on 16 vCPUs (AMD EPYC).", "r²SCAN relaxation (20 atoms, 180 k-points, 5 steps): 8 s on 16 vCPUs (AMD EPYC).", "B3LYP relaxation (20 atoms, 54 k-points, 5 steps): 94 s on 16 vCPUs (AMD EPYC).", "Together these used 33 vCPU-minutes."]}}